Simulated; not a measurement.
{"formula": "MnF4", "space_group": "I4_1/a", "property": "magnetic ground state among collinear orders", "method": {"name": "r²SCAN+U (U = 1.7 eV on Mn)", "program": "dft", "known_error": "On oxides and halides with a U in our tests, it told rightly whether a magnet has a net moment or is an antiferromagnet in 158 of 184, missed measured ordered moments by 0.3 μB on average, and gave an order to 10 of 11 that really have none. Its competing phases and elements may have used one too. Put on one zero, their energies agreed within 0.13 meV per atom in nine of ten, but about one magnetic run in fifty ended in another state."}, "notes": ["The moments are spins alone, and a site's is that within a sphere whose radius is about 0.4 of its atom's shortest bond.", "A label such as F2 counts that element's sites, in the structure's order.", "In our tests on five chlorides and bromides, the gap in r²SCAN with a U was up to 1.5 eV too narrow. We have tested no fluoride, whose gap may be several eV too narrow."], "caution": "Some of these results are doubtful; see the notes after them.", "values": {"magnetic_order": "antiferromagnetic", "kind_of_order_is_decided_in_this_method": false, "net_moment_μB_per_formula_unit": 0.0, "site_moments_μB": {"Mn": [2.36, -2.36], "F2": [0.06, -0.06], "F3": [0.06, -0.06]}, "list_of_orders": [{"order": "the ground state's order (spins opposed in none of the Mn–Mn pairs at 3.50 Å and all at 3.58 Å)", "energy_meV_per_magnetic_atom": -0.4}, {"order": "parallel spins", "energy_meV_per_magnetic_atom": 0}, {"order": "spins opposed in 1/4 of the Mn–Mn pairs at 3.50 Å and all at 3.58 Å", "energy_meV_per_magnetic_atom": 0.4}, {"order": "spins opposed in 1/4 of the Mn–Mn pairs at 3.50 Å and 3/4 at 3.58 Å", "energy_meV_per_magnetic_atom": 1.0}]}, "structure": {"origin_choice": 2, "cell": {"a": 12.611, "c": 6.061}, "sites": [["Mn", "16f", 0.1203, 0.12, 0.2634], ["F", "16f", 0.0254, 0.3822, 0.2194], ["F", "16f", 0.0296, 0.3612, 0.7993], ["F", "16f", 0.1128, 0.0206, 0.4535], ["F", "16f", 0.1308, 0.017, 0.0264]], "relaxed_in": "r²SCAN+U (U = 1.7 eV on Mn)", "starting_structure": "a calculated one from the Materials Project"}, "ground_state": {"method": "r²SCAN+U", "program": "dft", "energy_above_hull_meV_per_atom": 0}, "notes_on_the_results": {"notes": ["By their coarse meshes of k-points, the list's energies can be several meV off.", "The magnetic order is undecided, since the lowest states are too close to rank with confidence. One of them has a net moment of 3.0 μB per formula unit, and the values are for another. Spins are parallel out to 3.50 Å, and opposed in all of the Mn–Mn pairs at 3.58 Å and in none at 4.47 Å. The pairs that F bridges at over 140° are Mn–F–Mn at 3.58 Å (141°), all opposed.", "This is the lowest state found from 28 collinear starts. The list's distances and energies, per Mn, are from rougher runs with fewer k-points, on the structure relaxed from parallel spins. With the full k-points, and relaxed only where that promised a gain, this state lies 0.3 meV per Mn below parallel spins. Relaxing this order promised next to no gain, so its structure is the one to which the parallel start relaxed. The gap depends on the order: in r²SCAN+U and on the same k-points, another state, with a net moment of 3.0 μB per formula unit, has a gap that is 0.26 eV narrower. The list leaves out further states, from +1.0 up."]}}